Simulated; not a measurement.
{"formula": "Sr2AcPaSb4", "space_group": "P2/m", "property": "refractive index and optical absorption", "method": {"name": "r²SCAN with spin–orbit coupling, by independent particles, with the shift that would give HSE06's gap without the coupling, and without excitons, local fields or phonons", "program": "dft", "known_error": "In our tests it missed 15 measured gaps of compounds of Tl, Pb or Bi by 0.4 eV on average, mostly too low, and eight refractive indices were 4% too high."}, "notes": ["Each transition is smeared by 0.1 eV, which limits how well an onset is placed.", "r²SCAN misplaces the f levels of Pa, so the transitions from or to them are unreliable.", "The remaining notes are on the crystal's structure and ground state.", "Few compounds of Pa have been made, so a missing competing phase is likelier than usual.", "The ground state's two gaps alone don't show whether spin–orbit coupling has inverted the bands.", "With spin–orbit coupling a gap in r²SCAN+rVV10 is usually too narrow, unless the bands are inverted, so it needn't be nearer the real one than the gap without."], "caution": "The crystal's structure or ground state is in some doubt; see the notes after the results.", "values": {"refractive_index_at_long_wavelengths": 3.91, "electronic_permittivity": 15.3, "refractive_index_at_589_nm": 3.11, "refractive_index_at_589_nm_by_polarisation": {"nearly perpendicular to the bc plane": 2.92, "along b": 3.25, "at 9° from c": 3.15}, "birefringence_at_long_wavelengths": 0.391, "birefringence_at_589_nm": 0.331, "abbe_number": null, "onset_of_direct_absorption_at_1_per_μm_eV": 0.51, "onset_above_band_gap_eV": 0.18, "onset_of_direct_absorption_at_10_per_μm_eV": 1.07, "direct_absorption_at_589_nm_per_μm": 35, "efficiency_of_an_ideal_solar_cell_0.5_μm_thick_by_direct_absorption_percent": 6.1}, "structure": {"cell": {"a": 8.056, "b": 4.651, "c": 8.053, "beta": 109.3}, "sites": [["Sr", "1a", 0, 0, 0], ["Sr", "1e", 0.5, 0.5, 0], ["Ac", "1f", 0, 0.5, 0.5], ["Pa", "1g", 0.5, 0, 0.5], ["Sb", "2m", 0.2678, 0, 0.7345], ["Sb", "2n", 0.2773, 0.5, 0.2752]], "relaxed_in": "r²SCAN+rVV10", "starting_structure": "a calculated one from the Alexandria database"}, "ground_state": {"method": "r²SCAN+rVV10", "program": "dft", "energy_above_hull_meV_per_atom": 33, "magnetic_order": "none"}, "notes_on_the_results": {"notes": ["Every transition is moved up by 0.02 eV, which without the coupling would make the least direct gap 0.55 eV, as in HSE06. The coupling narrows r²SCAN's least direct gap by 0.18 eV, to 0.34 eV, which the shift makes 0.37 eV. It narrows r²SCAN's band gap by 0.15 eV, and the same change turns the 0.49 eV in HSE06 into 0.33 eV.", "Some polarisation reaches 1 per μm at 0.43 eV, and at 0.71 eV all of them do, a spread of 0.28 eV. The first polarisation lies at 48° from a and the last at 15° from c, 76° apart.", "Up to 7 eV, the mean ε₂, smoothed by 0.1 eV, has peaks of 13 at 1.3 eV and 11 at 4.7 eV.", "Light of 589 nm lies above the direct gap, so the index there is the real part of a complex one, which we haven't tested and which can change fast with the wavelength. The mean index doesn't rise from 656 nm to 486, where it is 3.30 and 2.84, so it has no Abbe number.", "Sunlight (AM1.5G) offers 68.2 mA/cm² above the band gap of 0.33 eV, of which a film 500 nm thick on a mirror, with no reflection at its front, absorbs 63.9. With only the radiative loss of a perfect absorber with that gap, a film's efficiency would be 6.1%.", "Without the coupling, by the same functional and shift, absorption would reach 1 per μm at 0.67 eV, which is 0.18 eV above its band gap of 0.49 eV; the spread between polarisations would be 0.29 eV; at 589 nm the absorption would be 35 per μm and the index 3.13; a film's efficiency would be 12.8%.", "The remaining notes are on the crystal's structure and ground state.", "In r²SCAN+rVV10, a gap as narrow as this crystal's is often half the real one, or less."]}, "run_times": {"this_property": ["r²SCAN single point, 2 runs (8 atoms): 19 s (32 k-points) and 40 s (128 k-points) on 4 vCPUs (Intel Xeon).", "r²SCAN single point with band energies (8 atoms, 80 k-points, bands at 137 k-points): 33 s on 16 vCPUs (Intel Xeon).", "r²SCAN single point with band energies (8 atoms, 80 k-points, bands at 10 k-points): 28 s on 4 vCPUs (Intel Xeon).", "HSE06 single point with band energies (8 atoms, 54 k-points, bands at 7 k-points): 3.6 min on 32 vCPUs (Intel Xeon).", "r²SCAN+SOC single point with band energies (8 atoms, 54 k-points, with a search for the band edges over many further k-points): 13 min on 16 vCPUs (Intel Xeon).", "r²SCAN+SOC ground state and band symmetries (8 atoms, 96 k-points): 2.5 min on 16 vCPUs (Intel Xeon).", "r²SCAN+SOC single point with independent-particle optics (8 atoms, 128 k-points, 1,024-point k-mesh for the optics, 166 empty bands): 36 min on 32 vCPUs (Intel Xeon).", "r²SCAN single point with independent-particle optics (8 atoms, 128 k-points, 1,024-point k-mesh for the optics, 83 empty bands): 4.0 min on 16 vCPUs (Intel Xeon).", "r²SCAN single point with independent-particle optics (8 atoms, 120 k-points, 83 empty bands, k·p interpolation between the k-points): 22 min on 4 vCPUs (Intel Xeon).", "Together these used 28 vCPU-hours."]}}